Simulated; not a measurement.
{"formula": "Mg4AgIn3", "space_group": "P4/mmm", "property": "orbital make-up of the electronic states", "method": {"name": "r²SCAN, with Löwdin's projections of the states", "program": "our DFT code", "known_error": "In our tests on 61 crystals, our DFT code and VASP agreed within 0.05 eV on a centre and 1 point on a share nine times in ten, but another choice of orbitals often changes a share by 10 to 60% of itself, and typically moves a centre by 0.1 eV, or by 0.3 for an early metal's d and 0.7 for a metal's p."}, "notes": ["Our DFT code projects the states on free atoms' orbitals, made orthogonal by Löwdin's method, and our own script averages over energy, so counts and shares are approximate.", "A shell's centre is the mean energy of the middle 80% of its filled states, over all its element's atoms, and its marks are the means around their 10% and 90% points. Its count includes its share of the bonds, so a formally empty shell has one too.", "Energies are from the Fermi level, and states are counted down to −12 eV, or −17 for In 5s and In 5p. A shell may have gaps between its marks, so its centre is a mean and needn't be a level. Weight in a distant band can pull a mark far out, and the centre too.", "Densities of states are of both spins, and are converged to about 5%, except beside narrow peaks and in dips. Those at the Fermi level are averaged over about 0.1 eV, so beside a steep edge they take in its tail.", "These states are calculated without spin–orbit coupling, which would split In 5p."], "caution": "Some of these results are doubtful; see the notes after them.", "values": {"filled_shells": {"Ag 4d": {"electrons_per_atom": 9.9, "centre_eV": -5.57, "lower_mark_eV": -6.2, "upper_mark_eV": -4.9}, "In 5s": {"electrons_per_atom": 1.5, "centre_eV": -5.41, "lower_mark_eV": -8.4, "upper_mark_eV": -1.4}, "In 5p": {"electrons_per_atom": 2.8, "centre_eV": -3.0, "lower_mark_eV": -6.8, "upper_mark_eV": -0.6}}, "states_at_the_fermi_level_per_eV_per_atom": 0.37, "mean_states_per_eV_per_atom_in_ranges_from_the_fermi_level": {"−1.5 to 0 eV": 0.34, "−0.3 to 0 eV": 0.37, "0 to 0.3 eV": 0.36, "0 to 1.5 eV": 0.37}, "shares_at_the_fermi_level_percent": {"In 5p": 43, "In 5s": 12, "Ag 4d": 1, "the rest": 44}, "states_at_the_fermi_level_per_eV_per_atom_of_its_element": {"Ag 4d": 0.028, "In 5s": 0.12, "In 5p": 0.42}}, "structure": {"cell": {"a": 3.248, "c": 16.376}, "sites": [["Mg", "2g", 0, 0, 0.1034], ["Mg", "2g", 0, 0, 0.3683], ["Ag", "1c", 0.5, 0.5, 0], ["In", "1d", 0.5, 0.5, 0.5], ["In", "2h", 0.5, 0.5, 0.2362]], "relaxed_in": "r²SCAN", "starting_structure": "a calculated one from the Alexandria database"}, "ground_state": {"method": "r²SCAN", "program": "our DFT code", "energy_above_hull_meV_per_atom": 12, "magnetic_order": "none"}, "notes_on_the_results": {"notes": ["Within 1.5 eV of the Fermi level the density of states, per eV and atom and averaged over about 0.1 eV, is highest (0.39) at +0.55 eV. Within 1.5 eV of the Fermi level it is lowest (0.31) at −0.40 eV.", "The rest of the states lies in shells that aren't named, such as most elements' outer s, or in no orbital, as between the atoms. At the Fermi level it is so large that the named shells are a poor description. Most metals' empty p shells aren't projected on, so their neighbours' counts and shares take in part of that weight."]}, "run_times": {"this_property": ["Our DFT code, r²SCAN single point with density of states (8 atoms, 363 k-points, 1,600-point k-mesh for the density of states): 16 s on 16 vCPUs (AMD EPYC)."]}}